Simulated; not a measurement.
{"formula": "Ca4Ag3Bi", "space_group": "R-3m", "property": "surface energy and work function", "of": {"face": "(0 1 -1 8)", "termination": "Ag, with Ca at 0.19 Å beneath it as cut"}, "method": {"name": "r²SCAN on a slab", "program": "dft", "known_error": "In our r²SCAN tests, work functions were 0.2 eV too low on average and up to 0.7 (37 faces of 16 crystals), and five elements' mean surface energies within 21% of measurement; compounds' are untested."}, "notes": ["The surface stress is rough: in our test on one face of a metal, it went from 0.8 to 1.9 N/m with the mesh and the thickness.", "The slab is bare and stoichiometric. A learned potential (PET-OMat) chose its cut and starting positions, from which r²SCAN relaxed it. A reconstruction may have been missed, and no other thickness was tried.", "The values leave out spin–orbit coupling."], "values": {"surface_energy_J_per_m2": 0.6, "work_function_eV": 3.0, "tensile_surface_stress_averaged_over_directions_N_per_m": 0.6, "outer_atoms_move_out_from_slab_middle_A": {"Ag": -0.44}}, "structure": {"cell": {"a": 5.207, "c": 27.351}, "sites": [["Ca", "6c", 0, 0, 0.1205], ["Ca", "6c", 0, 0, 0.3742], ["Ag", "3a", 0, 0, 0], ["Ag", "6c", 0, 0, 0.2634], ["Bi", "3b", 0, 0, 0.5]], "relaxed_in": "r²SCAN", "starting_structure": "a calculated one from the Alexandria database", "slab": {"atoms": 32, "thickness_A": 10.9, "surface_cell": {"a": 5.21, "b": 15.09, "gamma": 90.0}}}, "ground_state": {"method": "r²SCAN", "program": "dft", "energy_above_hull_meV_per_atom": 65, "magnetic_order": "none"}, "notes_on_the_results": {"notes": ["The cut breaks 12.7 Ca–Ag (3.03 to 3.31 Å), 7.6 Ca–Ca (3.71 to 3.92 Å), 5.1 Ag–Ag (3.56 Å) and 5.1 Ca–Bi (3.26 to 3.44 Å) bonds per nm², besides 2.5 Ca–Ag (3.91 Å) contacts, for the two new faces together."]}, "run_times": {"this_property": ["The learned potential PET-OMat, first guess at the structure, which DFT may not use (8 atoms): 8 s on 4 vCPUs (AMD EPYC).", "The learned potential PET-OMat, screening and relaxations of candidate slabs, 3 runs (at most 112 atoms): from 32 s (1 face) to 2.5 min (14 faces) on 16 vCPUs (AMD EPYC), summing to 3.6 min.", "r²SCAN relaxation in a fixed cell, 6 runs (cell with vacuum): from 10 s (16 atoms, 49 k-points, 5 steps) to 2.0 min (48 atoms, 16 k-points, 11 steps) on 16 vCPUs (AMD EPYC), summing to 4.9 min.", "r²SCAN single point, 11 runs: from 10 s (16 atoms, 121 k-points, cell with vacuum) to 67 s (48 atoms, 36 k-points, cell with vacuum) on 16 vCPUs (AMD EPYC), summing to 6.6 min.", "Together these used 4.0 vCPU-hours.", "These runs were for 6 cuts of its faces together."]}}